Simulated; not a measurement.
{"formula": "Ru2O3F3", "space_group": "R-3", "property": "phonon spectrum", "method": {"name": "harmonic phonons by finite displacements in r²SCAN", "program": "The DFT code for the forces and phonopy 4.13 for the interpolation, with our own scripts for the force constants and sums", "known_error": "In our tests of r²SCAN on magnetic insulators, mostly with a U, the highest optical frequency at Γ, without any longitudinal shift, was typically 1% from the measured one and at worst 35% (17 crystals), and the entropy, which lacks the spins' part, up to 22% too low (4)."}, "notes": ["The force constants are from frozen waves at 8 distinct wavevectors, on a superlattice that is at least 14 Å across.", "Its magnetic state has less symmetry than its space group, as has any distortion that comes with it, which can split modes, and where it makes two kinds of one named point, the softer is listed.", "The sums over the modes are given whether or not the crystal survives to each temperature, and leave out anharmonicity, thermal expansion and the spins' part.", "An instability between the calculated wavevectors could be missed, as could a weak one to a uniform strain.", "The Debye temperature is that of a Debye spectrum with the same mean frequency, and can lie far from the usual one, which rests on the sound waves.", "Wavevectors q are in the reciprocal axes of the conventional cell.", "The remaining notes are on the crystal's structure and ground state.", "r²SCAN can choose the wrong magnetic order, or give one to a crystal that really has none."], "caution": "Some of these results are doubtful; see the notes after them.", "values": {"has_imaginary_modes": false, "highest_frequency_cm-1": 793, "optical_frequencies_at_gamma_cm-1": [82, 83, 85, 92, 92, 94, 118, 124, 138, 142, 147, 152, 153, 156, 173, 177, 182, 188, 197, 205, 205, 208, 214, 218, 222, 223, 230, 235, 236, 241, 245, 250, 253, 258, 259, 261, 265, 266, 266, 271, 275, 275, 277, 279, 284, 292, 299, 308, 315, 321, 328, 337, 337, 341, 343, 356, 358, 403, 413, 418, 421, 425, 434, 435, 436, 442, 445, 447, 449, 449, 452, 454, 459, 459, 460, 467, 474, 482, 482, 484, 501, 690, 701, 724, 736, 747, 749, 762, 767, 772, 773, 782, 786], "frequencies_at_zone_boundary_cm-1": {"q = (1/2, 0, 1/2)": [52, 53, 54, 55, 104, 104, 111, 113, 119, 120, 143, 146, 151, 156, 156, 160, 166, 166, 171, 175, 188, 191, 196, 204, 209, 209, 214, 218, 220, 222, 222, 229, 235, 237, 248, 248, 256, 256, 263, 265, 271, 275, 277, 278, 282, 289, 293, 296, 303, 306, 314, 321, 322, 326, 326, 340, 343, 343, 358, 359, 379, 392, 411, 420, 424, 426, 432, 432, 442, 444, 450, 451, 455, 456, 457, 459, 462, 464, 480, 481, 485, 490, 494, 496, 711, 718, 730, 732, 744, 748, 763, 764, 770, 772, 784, 785], "q = (0, 1/2, 1)": [74, 77, 82, 84, 113, 125, 125, 128, 130, 138, 140, 141, 144, 155, 159, 166, 167, 172, 175, 184, 186, 187, 189, 203, 206, 208, 210, 220, 221, 222, 224, 228, 235, 237, 240, 246, 255, 256, 266, 268, 276, 277, 279, 288, 297, 297, 301, 302, 306, 310, 312, 317, 319, 323, 325, 326, 331, 341, 348, 357, 363, 376, 388, 396, 404, 408, 426, 431, 431, 442, 443, 445, 447, 457, 469, 470, 477, 478, 484, 487, 496, 498, 501, 502, 709, 718, 730, 730, 742, 748, 765, 766, 770, 771, 785, 788], "q = (0, 0, 3/2)": [111, 111, 116, 119, 120, 121, 128, 131, 132, 133, 145, 149, 154, 156, 157, 162, 168, 176, 179, 182, 184, 187, 192, 193, 205, 208, 210, 211, 220, 222, 227, 229, 234, 241, 242, 243, 250, 258, 267, 272, 274, 283, 290, 292, 292, 294, 308, 309, 310, 314, 315, 321, 322, 323, 331, 331, 333, 339, 349, 355, 363, 366, 377, 389, 394, 399, 402, 406, 423, 425, 437, 440, 474, 474, 478, 481, 484, 485, 487, 488, 490, 493, 503, 525, 688, 701, 726, 734, 745, 747, 763, 767, 770, 772, 785, 788]}, "dispersion_cm-1": {"(ζ, 0, 0)": {"ζ = 0": [0, 0, 0, 82, 83, 85, 92, 92, 94, 118, 124, 139, 142, 147, 152, 153, 156, "…", 767, 772, 773, 782, 786], "ζ = 3/4*": [88, 90, 94, 95, 110, 115, 122, 123, 127, 131, 139, 139, 140, 151, 154, "…", 767, 770, 772, 787, 791], "ζ = 3/2": [74, 77, 82, 84, 113, 125, 125, 128, 130, 138, 140, 141, 144, 155, 159, "…", 766, 771, 771, 785, 788]}, "(ζ, ζ, 0)": {"ζ = 0": [0, 0, 0, 82, 83, 85, 92, 92, 94, 118, 124, 139, 142, 147, 152, 153, 156, "…", 767, 772, 773, 782, 786], "ζ = 1/3*": [52, 80, 81, 93, 106, 107, 108, 119, 127, 132, 134, 147, 148, 152, 158, "…", 765, 770, 772, 782, 783], "ζ = 1/2": [76, 79, 80, 84, 118, 120, 124, 128, 135, 139, 144, 145, 146, 155, 158, "…", 765, 771, 772, 781, 785]}, "(0, 0, ζ)": {"ζ = 0": [0, 0, 0, 82, 83, 85, 92, 92, 94, 118, 124, 139, 142, 147, 152, 153, 156, "…", 767, 772, 773, 782, 786], "ζ = 3/4*": [74, 82, 86, 99, 101, 104, 110, 114, 118, 124, 134, 134, 138, 145, 148, "…", 767, 771, 773, 788, 793], "ζ = 3/2": [111, 111, 116, 119, 119, 121, 128, 131, 132, 133, 145, 149, 154, 156, 157, "…", 767, 770, 772, 785, 788]}}, "density_of_states": {"bin_width_cm-1": 40, "percent_of_modes": [0, 2, 6, 9, 8, 11, 10, 10, 8, 3, 7, 9, 6, 0, 0, 0, 0, 2, 4, 6]}, "mean_frequency_cm-1": 345, "mean_frequency_by_element_cm-1": {"Ru": 259, "O": 447, "F": 300}, "debye_temperature_of_the_mean_frequency_K": 661, "widest_gap_cm-1": 163, "branch_groups": [{"branches": 84, "range_cm-1": [0, 525], "kinetic_energy_percent": {"F": 43, "O": 30, "Ru": 28}}, {"branches": 12, "range_cm-1": [688, 793], "kinetic_energy_percent": {"O": 93}}], "zero_point_energy_meV_per_atom": 64.1, "vibrational_free_energy_meV_per_atom": {"50 K": 64, "100 K": 63, "200 K": 54, "298 K": 38, "600 K": -49, "1000 K": -220}, "vibrational_entropy_J_per_K_mol_atoms": {"50 K": 1.0, "100 K": 4.3, "200 K": 12.5, "298 K": 19.5, "600 K": 34.7, "1000 K": 46.8}, "isochoric_heat_capacity_J_per_K_mol_atoms": {"50 K": 2.4, "100 K": 7.9, "200 K": 15.7, "298 K": 19.5, "600 K": 23.2, "1000 K": 24.3}, "isochoric_specific_heat_at_298_K_J_per_g_K": 0.507, "mean_on_site_force_constant_N_per_m": {"Ru": 530, "O": 236, "F": 119}, "rms_displacement_along_one_axis_at_298_K_Å": {"Ru": 0.06, "O": 0.088, "F": 0.098}, "rms_displacement_along_one_axis_at_0_K_Å": {"Ru": 0.031, "O": 0.058, "F": 0.061}, "rms_displacement_by_axis_at_298_K_Å": {"Ru": {"c": 0.061, "perpendicular to c": 0.06}, "O": {"c": 0.092, "perpendicular to c": 0.086}, "F": {"c": 0.094, "perpendicular to c": 0.1}}}, "structure": {"cell": {"a": 10.445, "c": 12.703}, "sites": [["Ru", "6c", 0, 0, 0.2338], ["Ru", "18f", 0.0004, 0.4964, 0.2371], ["O", "18f", 0.025, 0.8609, 0.165], ["O", "18f", 0.0351, 0.7717, 0.4637], ["F", "18f", 0.0257, 0.8622, 0.6632], ["F", "18f", 0.0387, 0.7765, 0.9627]], "relaxed_in": "r²SCAN", "starting_structure": "a calculated one from the Alexandria database"}, "ground_state": {"method": "r²SCAN", "program": "dft", "energy_above_hull_meV_per_atom": 23, "magnetic_order": "antiferromagnetic"}, "notes_on_the_results": {"notes": ["With so small a gap the electrons are smeared by 0.15 eV, as a metal's are, which can put some of them across it.", "The band gap in r²SCAN is too small for Born charges, so the LO–TO splitting is left out near Γ, and the top of each band of modes may be too low. So may the highest frequency, and any gap between the bands may be too wide or not be real.", "The zone's boundary is listed only where a wave doubles the cell. The softest mode there has 65% of its kinetic energy on Ru, 20% on F and 15% on O. F moves furthest.", "The forces are those of its calculated antiferromagnetic order at 0 K.", "The dispersion's lines are in the reciprocal axes of the conventional cell, and run from Γ up to the wave that doubles the primitive cell. A point with * is interpolated, which is least sure for the lowest branches, and can make a real mode imaginary. The moments make some equivalent directions unlike. Each line is only one of those, and its indices don't say which. Without the LO–TO splitting, its longitudinal modes may be too low at ζ = 0, and any interpolated point is less sure. Only the lowest and the highest modes are listed, and … stands for the rest.", "The remaining notes are on the crystal's structure and ground state.", "In its magnetic order, a distortion strains the crystal by up to 0.4% and shifts atoms by up to 0.09 Å, which is averaged out in the structure that is given.", "Without a U, the gap in r²SCAN of a compound with moments on an open d shell can be several times too narrow.", "The ground state leaves out spin–orbit coupling, which is strong on Ru, and can change or remove the moments, and with them the order and any gap."]}, "run_times": {"this_property": ["r²SCAN single point, 433 runs (spin-polarised): from 67 s (32 atoms, 128 k-points) to 10 min (64 atoms, 4×4×4 k-mesh) on 16 vCPUs, summing to 26 h.", "phonopy, phonon spectrum and thermal properties from given force constants (32 atoms): 5 s on 4 vCPUs (AMD EPYC).", "phonopy, phonon density of states from given force constants (32 atoms): 3 s on 4 vCPUs (AMD EPYC).", "phonopy, phonon dispersion from given force constants (32 atoms): 2 s on 4 vCPUs (AMD EPYC).", "Together these used 421 vCPU-hours."]}}